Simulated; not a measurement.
{"formula": "FeNiSi", "space_group": "Pnma", "property": "relaxed structure and formation energy", "method": {"name": "r²SCAN", "program": "dft", "known_error": "On magnetic metals in our tests, it missed measured formation enthalpies by 0.08 eV per atom and volumes by 2% on average."}, "notes": ["A learned potential took the relaxation's first steps, and DFT finished it. No distortion of lower symmetry was looked for, except any that an order of spins or orbitals brings, so the crystal may be unstable against one.", "The hull is built from a list of measured and predicted phases of these elements, in the same method. Most of those were relaxed by a learned potential and then loosely by DFT, which in a few left the potential's cell as it was.", "In our tests the cohesive energies of 22 transition metals missed by 0.4 eV per atom on average, and a compound carries its elements' errors in proportion.", "The states at the Fermi level are averaged over about 0.1 eV.", "The formation energy is relative to ferromagnetic bcc Fe, ferromagnetic fcc Ni and diamond Si.", "Our list of phases has no other structure of this formula, so none was compared.", "r²SCAN puts the magnetic metals Cr, Fe and Co too low in energy beside many of their compounds, so one that has been made can seem unstable, most of all where that element is among its competing phases. In our tests, the formation energies of CoSb, Co₂P, Zr₂Co, HfCo₂, FeGe, FeSi and Cr₃Si lay about 0.1 to 0.2 eV per atom above measured ones, but those of Pt's alloys with Cr or Fe (CrPt₃, FePt, FePt₃ and Fe₃Pt) lay about as far below.", "r²SCAN can give a metal moments that are too large, or that the real one lacks, and can choose the wrong order."], "structure": {"cell": {"a": 5.581, "b": 3.563, "c": 6.871}, "sites": [["Fe", "4c", 0.0391, 0.25, 0.1825], ["Ni", "4c", 0.1448, 0.25, 0.5587], ["Si", "4c", 0.2448, 0.25, 0.8759]], "relaxed_in": "r²SCAN", "before_relaxation": {"source": "a calculated one from the Materials Project", "space_group": "Pnma", "cell": {"a": 5.246, "b": 3.672, "c": 6.949}, "sites": [["Fe", "4c", 0.0387, 0.25, 0.1975], ["Ni", "4c", 0.1566, 0.25, 0.5583], ["Si", "4c", 0.2274, 0.25, 0.8812]]}}, "values": {"formation_energy_eV_per_atom": -0.354, "energy_above_hull_meV_per_atom": 32, "cohesive_energy_eV_per_atom": 5.02, "band_gap_eV": 0.0, "states_at_fermi_level_per_eV_per_atom": 0.33, "unenhanced_sommerfeld_coefficient_mJ_per_K2_per_mol_of_atoms": 0.79, "density_g_per_cm3": 6.93, "volume_Å3_per_atom": 11.39, "magnetic_order": "antiferromagnetic", "kind_of_order_is_decided_in_this_method": true, "net_moment_μB_per_formula_unit": 0.0, "dimensions_of_bonding": 3, "is_polar": false, "nearest_neighbours_Å": {"Ni–Si": 2.25, "Fe–Si": 2.4}, "neighbours": {"Fe": "5 Si (1 at 2.40, 2 at 2.42 and 2 at 2.53 Å), 6 Ni (3 at 2.65, 2 at 2.72 and 1 at 2.76 Å) and 2 Fe at 2.94 Å", "Ni": "4 Si (1 at 2.25, 2 at 2.27 and 1 at 2.28 Å), 2 Ni at 2.54 Å and 6 Fe (3 at 2.65, 2 at 2.72 and 1 at 2.76 Å) [distorted cuboctahedron]", "Si": "4 Ni (1 at 2.25, 2 at 2.27 and 1 at 2.28 Å) and 5 Fe (1 at 2.40, 2 at 2.42 and 2 at 2.53 Å)"}, "shortest_distances_of_other_pairs_Å": {"Si–Si": 3.28}, "lowest_mixture_of_other_formulas": [{"formula": "Fe5NiSi2", "space_group": "P-4m2", "share_of_atoms": 0.41, "formation_energy_eV_per_atom": -0.275, "structure_is_by_analogy": true}, {"formula": "Ni2Si", "space_group": "Pnma", "share_of_atoms": 0.385, "formation_energy_eV_per_atom": -0.529, "structure_is_from": "the Materials Project"}, {"formula": "Fe3NiSi4", "space_group": "R3", "share_of_atoms": 0.205, "formation_energy_eV_per_atom": -0.341, "structure_is_by_analogy": true}], "energy_above_that_mixture_meV_per_atom": 32}, "notes_on_the_results": {"notes": ["The relaxed crystal is itself among the listed phases, one from the Materials Project, and the Materials Project or the COD lists a sample in its space group.", "Against the structure on which the magnetic orders were first compared, the lowest one's relaxation shifts atoms by up to 0.05 Å."]}, "run_times": {"relaxation_and_ground_state": ["r²SCAN single point, 5 runs (12 atoms): from 14 s (320 k-points, light settings) to 62 s (320 k-points, spin-polarised, light settings) on 4 vCPUs (AMD EPYC), summing to 3.4 min.", "r²SCAN single point, 22 runs (spin-polarised): from 10 s (12 atoms, 360 k-points, light settings) to 4.2 min (48 atoms, 96 k-points, light settings) on 16 vCPUs, summing to 19 min.", "r²SCAN relaxation, 4 runs (spin-polarised): from 65 s (12 atoms, 660 k-points, 4 steps) to 5.2 min (24 atoms, 160 k-points, 6 steps) on 16 vCPUs (AMD EPYC), summing to 9.1 min.", "r²SCAN single point with band energies (12 atoms, 660 k-points, bands at 435 k-points, spin-polarised): 1.9 min on 16 vCPUs (AMD EPYC).", "Together these used 8.3 vCPU-hours."]}}